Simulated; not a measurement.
{"material": "amorphous SiO₂/largely crystalline HfO₂ with an oxide layer of 75% Sc and 25% Ga", "family": "dipole layers between amorphous silica and largely crystalline hafnia", "design": {"dopant": "Ga", "codopant": "Sc", "share": 75}, "added_cations_1e14_per_cm2": {"Ga": 1.81, "Sc": 5.44}, "method": "Learned potentials made this structure. NEP89 quenched the two films, and PET-MAD relaxed them, and then, with every mass set to 25 u, melted the middle of the stack at 5000 K, held it at 3200 K for 4.5 ps, cooled it to 1400 K in 9 ps and then to 100 K, and relaxed it. r²SCAN at 500 eV (PAW, Γ point, dipole correction) then relaxed it for up to 12 steps, towards 0.12 eV/Å. Atoms tagged 0 stayed where the potentials put them, and those tagged 2 moved as one body. The undoped stacks' and crystalline oxides' values were calculated beforehand in the DFT code, with the same PAW files. A threshold shift is the vacuum step of a blank, which is the same stack with a layer of HfO₂, less this stack's.", "check_against_measurements": "This method missed its check: for six elements, differences between mean shifts were 0.32 V off, where 0.25 was allowed and predicting no change gives 0.44. That supports a large change's direction, and not its size. The other quantities are unchecked. No measured shift was compared for Ga. Measured with Sc alone, in other stacks: −0.05 V for a whole film of its oxide, with fixed charge taken out (Adachi et al., ECS Transactions 11(4), 157, 2007).", "limits": "There is no silicon channel, gate metal or fixed charge, and the layer was put at the interface by hand. The potentials have no explicit long-range electrostatics. PET-MAD's energies favour large dipoles more than r²SCAN's do, so it probably exaggerates differences between layers. The slab's free faces can set its gap. The melt's height is fixed by an assumed volume for each oxide, which the added thickness mostly repeats.", "note": "This is one small glass. Its step scatters from glass to glass by 0.6 to 1.2 V, depending on the layer, so only the mean of many is a prediction. A state's shares are as the DFT code divides it among the atoms, and another division would give other shares.", "zero_of_the_shifts": "The blank only adds HfO₂ to HfO₂, which should shift nothing, yet its vacuum step lies 0.26 ± 0.05 V from that of the stack with no layer, for an unknown cause. So the zero of these shifts is unsure by about that much, and those from the blank were mostly more negative than the measured ones. This layer's mean shift is negative from the blank and positive from the stack with no layer, so the calculation doesn't show which way it moves a threshold.", "threshold_shift_of_all_cells_V": {"mean": -0.206, "standard_error": 0.065, "cells": 125, "mean_from_the_stack_with_no_layer": 0.062}, "r2SCAN": {"vacuum_step_hafnia_less_silica_eV": -2.217, "slab_gap_eV": 4.232, "highest_filled_state_shares": {"O": 0.94, "Si": 0.02, "Hf": 0.0, "Ga": 0.0, "Sc": 0.03}, "lowest_empty_state_shares": {"O": 0.41, "Si": 0.0, "Hf": 0.55, "Ga": 0.04, "Sc": 0.01}, "threshold_shift_V": 0.536, "largest_force_left_eV_per_angstrom": 0.062, "dopants": {"Ga": {"effective_coordination_number": 4.55, "oxygen_bond_angstrom": 1.926, "share_of_its_oxygens_on_Si": 0.0, "share_of_its_oxygens_on_Hf": 0.9}, "Sc": {"effective_coordination_number": 4.5, "oxygen_bond_angstrom": 2.053, "share_of_its_oxygens_on_Si": 0.47, "share_of_its_oxygens_on_Hf": 0.47}}, "Si_O_Si_bridges": 43, "oxygens_on_one_Si": 10, "O_O_bonds": 0}, "structure_from_the_learned_potentials": {"cell_angstrom": [10.5, 10.5, 29.0], "elements": "O O Si O O Si O Si Si O O O Si O O O O O O O O O O Si O O O O O Si Si O Si Si O O O O Si O O O O Si Si O Si Si Si O O Si Si O Si O O O Si O O O Si O Si O O Si O O O Si O O Hf O O O Hf O Hf O O O O O O Hf O O Hf O O O O O Hf O Hf O Hf O Hf O Hf Hf O Hf Hf Hf O Hf O O Hf O O Hf O Hf O Hf O O O O O O O O Hf Hf O Hf O O O O Hf O Hf O O O Ga O O O Sc Sc O O O O O Ga Sc Sc O O O O Sc Sc", "tags": "10111001000001111011110001100110010111100010001010000010110100100001101012122121121112211211112112221122221222212121212211221221111211122221121211111111111111111111", "positions_angstrom": [[9.214, 7.137, 10.464], [4.267, 9.809, 8.904], [1.95, 0.277, 11.624], [7.185, 3.091, 14.423], [0.404, 0.65, 12.0], [1.011, 0.326, 6.857], [6.202, 9.382, 6.983], [7.279, 0.148, 11.774], [4.406, 6.244, 7.325], [1.91, 1.123, 5.755], [3.037, 5.492, 7.716], [6.726, 3.792, 5.296], [10.164, 8.204, 6.744], [1.15, 6.489, 10.046], [10.124, 9.641, 14.015], [2.819, 0.309, 12.975], [8.489, 3.477, 11.801], [7.624, 4.59, 7.714], [2.125, 9.388, 10.705], [5.949, 9.812, 12.209], [1.373, 4.006, 14.563], [2.639, 1.137, 10.372], [8.337, 10.475, 7.974], [10.288, 6.881, 9.285], [7.386, 8.302, 9.022], [1.978, 4.061, 9.491], [8.268, 9.628, 10.972], [5.408, 3.419, 7.577], [9.9, 5.67, 8.279], [3.237, 0.657, 14.517], [6.041, 8.257, 12.726], [10.489, 1.35, 7.562], [3.357, 1.663, 6.282], [1.938, 5.203, 10.648], [8.288, 2.269, 6.642], [1.181, 4.59, 11.956], [3.383, 5.746, 11.188], [4.699, 4.976, 13.381], [7.942, 8.115, 10.509], [9.252, 4.658, 5.792], [2.946, 2.609, 7.563], [0.332, 9.541, 6.131], [4.148, 9.929, 15.087], [2.288, 4.052, 7.891], [7.985, 3.82, 6.324], [8.599, 2.178, 9.278], [7.736, 2.781, 10.563], [4.647, 9.438, 7.363], [2.778, 10.261, 9.444], [0.233, 6.815, 6.109], [1.908, 10.267, 8.081], [6.268, 4.406, 8.567], [8.918, 1.454, 7.88], [4.84, 5.424, 5.959], [1.164, 5.192, 13.489], [10.433, 8.205, 8.358], [3.991, 2.056, 14.666], [6.601, 3.834, 10.009], [7.622, 9.087, 7.637], [6.971, 7.456, 11.639], [4.16, 0.255, 6.51], [5.475, 5.844, 8.534], [9.842, 0.562, 13.245], [4.175, 7.852, 7.116], [10.364, 5.351, 6.747], [8.543, 8.26, 6.584], [1.026, 4.237, 6.89], [3.797, 6.123, 12.735], [4.599, 7.557, 12.811], [4.233, 2.712, 5.366], [6.841, 1.476, 11.004], [5.255, 3.833, 5.981], [5.582, 7.84, 20.019], [6.693, 0.678, 23.644], [6.845, 2.33, 19.524], [6.696, 4.177, 23.654], [1.442, 0.676, 23.645], [8.155, 4.083, 19.593], [2.737, 9.418, 23.276], [3.323, 9.398, 18.074], [7.181, 5.836, 19.676], [9.463, 2.425, 21.885], [5.596, 0.584, 20.08], [5.16, 2.25, 18.184], [9.473, 3.693, 16.061], [9.134, 7.677, 23.697], [6.741, 5.924, 21.692], [4.422, 7.663, 18.347], [5.625, 4.091, 20.023], [6.738, 9.427, 21.687], [1.744, 5.892, 19.484], [0.334, 0.675, 20.002], [2.823, 0.86, 19.468], [8.077, 0.693, 19.878], [6.742, 2.434, 21.69], [0.31, 5.855, 18.045], [9.554, 4.168, 18.034], [1.49, 5.922, 21.692], [2.74, 2.421, 23.278], [6.694, 7.678, 23.646], [7.026, 9.407, 19.584], [8.232, 5.915, 17.703], [7.989, 9.424, 23.271], [4.21, 9.42, 21.885], [0.076, 0.675, 22.171], [7.99, 2.423, 23.275], [0.519, 9.412, 17.975], [7.99, 5.924, 23.277], [2.738, 5.919, 23.28], [0.075, 7.674, 22.171], [3.883, 7.671, 23.702], [4.546, 4.294, 18.241], [3.888, 4.17, 23.704], [5.47, 4.442, 16.372], [5.324, 7.672, 22.175], [0.36, 7.678, 19.926], [4.212, 5.922, 21.892], [9.523, 0.625, 18.401], [1.441, 7.671, 23.647], [0.078, 4.175, 22.175], [2.862, 3.971, 19.383], [1.83, 9.399, 19.528], [9.134, 0.672, 23.696], [9.461, 9.426, 21.879], [2.859, 7.63, 19.8], [3.882, 0.666, 23.698], [1.492, 2.431, 21.691], [5.752, 9.627, 17.944], [0.342, 4.177, 20.019], [3.252, 5.97, 17.978], [5.887, 9.371, 15.755], [5.329, 4.174, 22.179], [9.785, 7.904, 16.121], [1.586, 2.456, 19.631], [6.862, 8.374, 14.152], [4.214, 2.424, 21.891], [1.488, 9.422, 21.688], [9.138, 4.172, 23.698], [5.324, 0.672, 22.172], [8.166, 7.586, 19.733], [9.617, 7.639, 18.196], [1.445, 4.174, 23.653], [9.887, 1.979, 14.107], [9.462, 5.924, 21.888], [4.436, 0.482, 18.573], [7.758, 5.836, 14.845], [9.827, 0.747, 16.379], [0.513, 2.551, 17.916], [0.416, 9.704, 15.853], [8.72, 4.092, 13.711], [5.741, 5.923, 18.372], [8.238, 0.577, 12.99], [8.215, 2.252, 17.895], [2.366, 6.307, 13.552], [6.946, 0.447, 15.807], [6.679, 5.918, 16.364], [8.173, 1.907, 15.733], [0.668, 2.526, 15.626], [10.152, 5.836, 13.682], [5.619, 7.47, 16.501], [1.832, 0.701, 15.389], [8.479, 9.413, 18.113], [5.249, 3.547, 14.56], [8.962, 7.343, 14.43]]}, "structure_after_r2SCAN": {"cell_angstrom": [10.5, 10.5, 29.0], "elements": "O O Si O O Si O Si Si O O O Si O O O O O O O O O O Si O O O O O Si Si O Si Si O O O O Si O O O O Si Si O Si Si Si O O Si Si O Si O O O Si O O O Si O Si O O Si O O O Si O O Hf O O O Hf O Hf O O O O O O Hf O O Hf O O O O O Hf O Hf O Hf O Hf O Hf Hf O Hf Hf Hf O Hf O O Hf O O Hf O Hf O Hf O O O O O O O O Hf Hf O Hf O O O O Hf O Hf O O O Ga O O O Sc Sc O O O O O Ga Sc Sc O O O O Sc Sc", "tags": "10111001000001111011110001100110010111100010001010000010110100100001101012122121121112211211112112221122221222212121212211221221111211122221121211111111111111111111", "positions_angstrom": [[9.224, 7.141, 10.473], [4.267, 9.809, 8.904], [1.875, 0.068, 11.557], [7.169, 2.852, 14.245], [0.302, 0.386, 11.831], [1.011, 0.326, 6.857], [6.202, 9.382, 6.983], [7.228, 0.084, 11.804], [4.406, 6.244, 7.325], [1.91, 1.123, 5.755], [3.037, 5.492, 7.716], [6.726, 3.792, 5.296], [10.164, 8.204, 6.744], [1.132, 6.453, 10.059], [10.107, 9.344, 13.84], [2.678, 0.01, 12.939], [8.527, 3.43, 11.765], [7.624, 4.59, 7.714], [2.116, 9.233, 10.597], [5.897, 9.726, 12.199], [1.382, 3.817, 14.526], [2.605, 1.023, 10.412], [8.337, 10.475, 7.974], [10.288, 6.881, 9.285], [7.386, 8.302, 9.022], [1.967, 4.024, 9.479], [8.238, 9.589, 10.999], [5.408, 3.419, 7.577], [9.9, 5.67, 8.279], [3.191, 0.404, 14.43], [6.014, 8.146, 12.65], [10.489, 1.35, 7.562], [3.357, 1.663, 6.282], [1.925, 5.158, 10.63], [8.288, 2.269, 6.642], [1.211, 4.484, 11.927], [3.374, 5.696, 11.151], [4.735, 4.827, 13.27], [7.935, 8.087, 10.491], [9.252, 4.658, 5.792], [2.946, 2.609, 7.563], [0.332, 9.541, 6.131], [4.114, 9.681, 14.98], [2.288, 4.052, 7.891], [7.985, 3.82, 6.324], [8.599, 2.178, 9.278], [7.732, 2.751, 10.554], [4.647, 9.438, 7.363], [2.776, 10.203, 9.425], [0.233, 6.815, 6.109], [1.908, 10.267, 8.081], [6.268, 4.406, 8.567], [8.918, 1.454, 7.88], [4.84, 5.424, 5.959], [1.195, 5.024, 13.472], [10.433, 8.205, 8.358], [3.944, 1.807, 14.489], [6.589, 3.797, 10.004], [7.622, 9.087, 7.637], [6.92, 7.38, 11.539], [4.16, 0.255, 6.51], [5.475, 5.844, 8.534], [9.825, 0.295, 13.128], [4.175, 7.852, 7.116], [10.364, 5.351, 6.747], [8.543, 8.26, 6.584], [1.026, 4.237, 6.89], [3.809, 5.994, 12.698], [4.588, 7.438, 12.804], [4.233, 2.712, 5.366], [6.855, 1.441, 11.056], [5.255, 3.833, 5.981], [5.53, 7.452, 19.798], [6.636, 0.303, 23.417], [6.778, 1.98, 19.286], [6.639, 3.802, 23.427], [1.385, 0.3, 23.418], [8.067, 3.741, 19.385], [2.68, 9.043, 23.048], [3.254, 9.039, 17.87], [7.087, 5.497, 19.447], [9.406, 2.05, 21.658], [5.52, 0.223, 19.863], [5.081, 1.887, 17.961], [9.399, 3.386, 15.844], [9.077, 7.302, 23.47], [6.684, 5.549, 21.465], [4.341, 7.286, 18.134], [5.542, 3.728, 19.789], [6.681, 9.052, 21.46], [1.674, 5.516, 19.243], [0.256, 0.318, 19.779], [2.751, 0.503, 19.256], [7.996, 0.343, 19.647], [6.685, 2.059, 21.463], [0.232, 5.495, 17.83], [9.454, 3.817, 17.827], [1.433, 5.546, 21.465], [2.683, 2.046, 23.051], [6.637, 7.304, 23.418], [6.97, 9.041, 19.374], [8.146, 5.576, 17.481], [7.932, 9.049, 23.044], [4.153, 9.045, 21.658], [0.019, 0.3, 21.944], [7.933, 2.048, 23.048], [0.45, 9.076, 17.776], [7.933, 5.549, 23.05], [2.681, 5.544, 23.053], [0.018, 7.299, 21.944], [3.826, 7.296, 23.475], [4.477, 3.931, 17.99], [3.831, 3.795, 23.477], [5.439, 4.12, 16.145], [5.267, 7.297, 21.947], [0.302, 7.321, 19.701], [4.155, 5.547, 21.664], [9.438, 0.278, 18.173], [1.384, 7.296, 23.42], [0.022, 3.8, 21.948], [2.778, 3.593, 19.109], [1.763, 9.037, 19.31], [9.077, 0.297, 23.469], [9.404, 9.05, 21.652], [2.79, 7.257, 19.574], [3.825, 0.291, 23.471], [1.435, 2.056, 21.464], [5.682, 9.264, 17.77], [0.272, 3.81, 19.803], [3.171, 5.607, 17.744], [5.84, 9.103, 15.638], [5.272, 3.799, 21.952], [9.752, 7.631, 15.939], [1.51, 2.092, 19.406], [6.89, 8.205, 14.044], [4.158, 2.049, 21.664], [1.431, 9.047, 21.461], [9.081, 3.798, 23.471], [5.267, 0.297, 21.945], [8.111, 7.225, 19.521], [9.554, 7.288, 17.982], [1.388, 3.799, 23.426], [9.981, 1.702, 13.958], [9.405, 5.549, 21.661], [4.36, 0.132, 18.36], [7.736, 5.623, 14.645], [9.756, 0.39, 16.163], [0.426, 2.208, 17.699], [0.422, 9.397, 15.687], [8.724, 3.964, 13.694], [5.642, 5.565, 18.153], [8.183, 0.398, 13.075], [8.162, 1.931, 17.678], [2.409, 6.125, 13.573], [6.835, 0.209, 15.738], [6.61, 5.614, 16.12], [8.138, 1.562, 15.446], [0.663, 2.262, 15.485], [10.19, 5.673, 13.649], [5.561, 7.152, 16.293], [1.828, 0.455, 15.36], [8.402, 9.056, 17.896], [5.233, 3.273, 14.31], [8.939, 7.17, 14.237]]}, "run_times": ["melt and quench of 2 cells with the learned potential PET-MAD, 64 runs (164 atoms): 4,152 to 5,146 s each on 4 vCPUs (AMD EPYC).", "r²SCAN relaxation, 127 runs (164 atoms): 97 to 1,127 s each on 16 vCPUs (AMD EPYC, Intel Xeon).", "HSE06 single point, 4 runs (164 atoms): 407 to 981 s each on 16 vCPUs (AMD EPYC, Intel Xeon)."]}